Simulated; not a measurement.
{"formula": "C16H17NO4", "space_group": "P2_1", "property": "refractive index and optical absorption", "method": {"name": "r²SCAN+rVV10 by independent particles, moved to HSE06's gap, without excitons, local fields, phonons or spin–orbit coupling", "program": "dft", "known_error": "In our tests on three crystals of molecules or rare-gas atoms the refractive index was 6 to 9% too high, partly because their relaxed cells are denser than the measured ones."}, "notes": ["Local fields, which are strong in a molecule or a molecular ion, would lower the index most along its bonds, and can halve the birefringence, though they hardly changed a carbonate's.", "The onsets rest on HSE06's gap, which is too narrow in such crystals, and leave out excitons, which lower a real edge and so take back much of that error, or reverse it. In our two tests, that gap lay 0.3 and 0.4 eV above the measured edge of absorption.", "Coordinates of k are in the reciprocal axes of the conventional cell.", "The remaining notes are on the crystal's structure and ground state.", "In a crystal of molecules, the gap in r²SCAN+rVV10 was typically 35 to 45% narrower than by G₀W₀ in our tests."], "structure": {"cell": {"a": 6.676, "b": 8.521, "c": 11.991, "beta": 91.22}, "sites": [["C", "2a", -0.0075, 0, 0.1609], ["C", "2a", 0.0161, 0.9496, 0.8761], ["C", "2a", 0.0818, 0.0776, 0.2629], ["C", "2a", 0.1239, 0.8743, 0.9744], ["C", "2a", 0.1055, 0.4782, 0.4656], ["C", "2a", 0.157, 0.9757, 0.0772], ["C", "2a", 0.1598, 0.5715, 0.3761], ["C", "2a", 0.2476, 0.3845, 0.52], ["C", "2a", 0.2785, 0.0912, 0.2835], ["C", "2a", 0.3469, 0.906, 0.1309], ["C", "2a", 0.357, 0.5699, 0.3391], ["C", "2a", 0.4335, 0.6812, 0.2539], ["C", "2a", 0.4442, 0.3824, 0.4833], ["C", "2a", 0.4392, 0.0274, 0.2096], ["C", "2a", 0.4623, 0.8617, 0.0263], ["C", "2a", 0.4981, 0.4736, 0.3932], ["H", "2a", -0.047, 0.4817, 0.4951], ["H", "2a", -0.0221, 0.1258, 0.3225], ["H", "2a", 0.0462, 0.8814, 0.8007], ["H", "2a", 0.0836, 0.3904, 0.8179], ["H", "2a", 0.0512, 0.7632, 0.9943], ["H", "2a", 0.0489, 0.6474, 0.3368], ["H", "2a", 0.127, 0.5731, 0.8752], ["H", "2a", 0.1445, 0.443, 0.1094], ["H", "2a", 0.197, 0.1254, 0.8301], ["H", "2a", 0.1537, 0.721, 0.1862], ["H", "2a", 0.2033, 0.0915, 0.0472], ["H", "2a", 0.2081, 0.3145, 0.5917], ["H", "2a", 0.3296, 0.1513, 0.3585], ["H", "2a", 0.3492, 0.9745, 0.6357], ["H", "2a", 0.4385, 0.4768, 0.7405], ["H", "2a", 0.4448, 0.809, 0.4748], ["H", "2a", 0.4956, 0.6225, 0.8394], ["O", "2a", 0.0646, 0.1101, 0.862], ["O", "2a", 0.3302, 0.8389, 0.941], ["O", "2a", 0.3603, 0.3449, 0.9852], ["O", "2a", 0.3836, 0.2047, 0.752], ["N", "2a", 0.2982, 0.761, 0.1912]], "relaxed_in": "r²SCAN+rVV10", "starting_structure": "a measured one from the Crystallography Open Database"}, "values": {"refractive_index_at_long_wavelengths": 1.69, "electronic_permittivity": 2.85, "refractive_index_at_589_nm": 1.72, "refractive_index_at_589_nm_by_polarisation": {"along b": 1.64, "nearly perpendicular to the ab plane": 1.69, "at 3° from a": 1.82}, "birefringence_at_long_wavelengths": 0.17, "birefringence_at_589_nm": 0.184, "abbe_number": 30, "onset_of_direct_absorption_at_1_per_μm_eV": 4.58, "onset_above_band_gap_eV": 0.06, "onset_of_direct_absorption_at_10_per_μm_eV": 4.81, "direct_absorption_at_589_nm_per_μm": 0, "efficiency_of_an_ideal_solar_cell_0.5_μm_thick_by_direct_absorption_percent": 0.0}, "ground_state": {"method": "r²SCAN+rVV10", "program": "dft", "energy_above_hull_meV_per_atom": 190, "magnetic_order": "none"}, "notes_on_the_results": {"notes": ["Every transition is moved up by 0.90 eV, which makes the least direct gap 4.58 eV, as in HSE06. The band gap in HSE06 is 4.53 eV, and without phonons nothing is absorbed between the two.", "The transition across r²SCAN+rVV10's least direct gap, at a point near k = (0, 0.3, 0), is weak: its Kane energy 2|p|²/m is 0.06 eV, as a mean over polarisations. That is summed over the 2 transitions within about 0.03 eV of the lowest. The first transition at that point whose mean Kane energy is 1 eV or more lies 0.59 eV higher.", "The polarisations' onsets lie close together: their spread, from where one reaches 1 per μm to where all do, is 0.01 eV.", "Up to 12 eV, the mean ε₂, smoothed by 0.1 eV, has peaks of 2.9 at 5.4 eV, 3.8 at 6.4 eV, 1.5 at 7.4 eV and 1.2 at 8.0 eV.", "The remaining notes are on the crystal's structure and ground state.", "Its volume ends 8% smaller than in the measured structure from which it began. The calculation leaves out thermal and zero-point expansion."]}, "run_times": {"this_property": ["HSE06 single point with band energies (76 atoms, 12 k-points, bands at 9 k-points): 2.2 min on 32 vCPUs (Intel Xeon).", "r²SCAN+rVV10 single point with independent-particle optics (76 atoms, 30 k-points, 283 bands, k·p interpolation between the k-points): 60 s on 16 vCPUs (AMD EPYC).", "r²SCAN+rVV10 single point with independent-particle optics (76 atoms, 30 k-points, 1 k-point for the optics, 111 empty bands): 42 s on 16 vCPUs (AMD EPYC).", "Together these used 97 vCPU-minutes."]}}